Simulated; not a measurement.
{"formula": "Ni3Te4", "space_group": "C2/m", "property": "plasma frequency and Fermi velocity", "method": {"name": "r²SCAN", "program": "The DFT code and BoltzTraP2 26.3.1", "known_error": "In our tests on 28 metals, its plasma frequencies missed the measured ones by 13% in the median and were mostly too high, most of all in the magnets Fe and FeSn, at 1.7 and 2.6 times the measured."}, "notes": ["BoltzTraP2 interpolated the bands from 2974 irreducible k-points. The sums over the Fermi surface are at 300 K, without spin–orbit coupling. The plasma frequency is Drude's, unscreened. All electrons are taken to have one mean free path λ, which isn't calculated. Correlations that make electrons heavier are left out."], "values": {"plasma_frequency_eV": 4.12, "rms_fermi_velocity_1e5_m_per_s": 4.92, "resistivity_times_mean_free_path_1e-16_ohm_m2": 15.4, "lowest_plasma_frequency_eV": 3.76, "highest_plasma_frequency_eV": 4.54, "resistivity_times_mean_free_path_along_best_axis_1e-16_ohm_m2": 13.1, "resistivity_times_mean_free_path_along_worst_axis_1e-16_ohm_m2": 18.1}, "structure": {"cell": {"a": 12.648, "b": 3.957, "c": 6.717, "beta": 121.93}, "sites": [["Ni", "2a", 0, 0, 0], ["Ni", "4i", 0.2531, 0, 0.2405], ["Te", "4i", 0.1239, 0, 0.7839], ["Te", "4i", 0.3693, 0, 0.706]], "relaxed_in": "r²SCAN", "starting_structure": "a calculated one from the Materials Project"}, "ground_state": {"method": "r²SCAN", "program": "dft", "energy_above_hull_meV_per_atom": 31, "magnetic_order": "none"}, "notes_on_the_results": {"notes": ["The plasma frequency is 4.54 eV at 7° from the normal to the ab plane, 4.03 along b and 3.76 at 7° from a, with a root mean square of 4.12. On their own k-mesh, these sums have 0.55 states per eV and atom at the Fermi level.", "The resistivity times λ is 13.1 × 10⁻¹⁶ Ω m² at 10° from the normal to the ab plane, 15.8 along b and 18.1 at 10° from a, with a harmonic mean of 15.4.", "The remaining notes are on the crystal's structure and ground state.", "The crystal lies 31 meV per atom above another structure of this formula, one built by analogy with a form of Ni₃Se₄, in space group Fd-3m."]}, "run_times": {"this_property": ["r²SCAN single point with band energies, 8 runs (7 atoms, 300 k-points): from 24 s (bands at 389 k-points) to 2.5 min (bands at 1,180 k-points) on 4 vCPUs, summing to 6.5 min.", "BoltzTraP2, band interpolation and Boltzmann transport, 4 runs (7 atoms, 6 bands): from 8 s (152 irreducible k-points) to 54 s (2,974 irreducible k-points) on 4 vCPUs (AMD EPYC), summing to 83 s.", "Together these used 32 vCPU-minutes."]}}